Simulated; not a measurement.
{"material": "amorphous Y₀.₉Al₀.₁O₁.₅ on Ge", "family": "amorphous insulators on silicon, germanium and other cubic channels", "design": {"channel": "Ge", "host": "Y", "guest": "Al", "share": 0.1, "nitrogen": 0}, "what": "one cell of amorphous Y₀.₉Al₀.₁O₁.₅", "formula": "Al4Y36O60", "method": "Quenched from the melt with the learned potential PET-MAD, which also gave the vibrations, and relaxed with its cell in r²SCAN (our DFT code). The gap with vibrations is from one snapshot, so its difference from the gap at rest is noisy. A gap is at Γ. It passes over one filled level for every 20 anions, and up to as many empty ones that are spread over fewer than ten atoms. The optical permittivity is from r²SCAN in VASP.", "check_against_measurements": {"summary": "This method failed its check, against internal photoemission from one group on 12 channels and photoemission from seven groups on silicon. Between channels, a change in the insulator's conduction edge over the channel's valence edge was 0.68 eV off (root mean square), where 0.5 was allowed and predicting no change gives 0.70. A change of insulator was 0.69 eV off for electrons, against 0.64, and 0.87 for holes, against 0.92. Without silica, both were about twice as far off as predicting no change. Against internal photoemission, the conduction edges of insulators other than silica lay 0.5 eV too low on silicon, on average, and 0.5 eV too high on germanium. Barriers for holes were 0.7 eV too high on average, and Al₂O₃'s and HfO₂'s on silicon 0.9 to 2.3 eV too high. Nine of the alloy channels weren't compared, SiGe among them. The channel's gap, which the barrier for electrons subtracts, is unchecked, as are the density, the permittivity and the bonds.", "properties": {}}, "caveats": ["By our own rule, a cell is partly crystallised if its cations' strongest Bragg peak is over half a perfect crystal's. Glassy ones have 0.15 to 0.4 of it, and some lie between.", "The hybrid's gaps of these glasses can miss those of real films by about 2 eV either way. Silica's is 9.9 eV against a measured 8.9 (Afanas'ev and Stesmans, 2000)."], "quench_ps": 13.8, "partly_crystallised": false, "density_g_cm3": 4.813, "optical_permittivity_zz": 3.692, "gap_ev": {"r2scan": 4.178, "hse06": 5.183, "dielectric_dependent_pbe0": 6.108, "dielectric_dependent_pbe0_with_vibrations": 6.0}, "cations": {"Al": {"anions_around": 4.0, "median_bond_angstrom": 1.773}, "Y": {"anions_around": 6.028, "median_bond_angstrom": 2.287}}, "largest_force_left_ev_angstrom": 0.045, "structure_from_learned_potential": {"lattice_angstrom": [[11.417, 0.0, 0.0], [0.0, 11.417, 0.0], [0.0, 0.0, 11.417]], "sites_fractional": [["O", 0.2636, 0.073, 0.6558], ["Y", 0.952, 0.9281, 0.7551], ["Y", 0.1992, 0.6925, 0.6155], ["Y", 0.7173, 0.5173, 0.1342], ["O", 0.3682, 0.21, 0.1323], ["O", 0.3232, 0.4521, 0.2024], ["O", 0.3105, 0.9178, 0.1771], ["Y", 0.9747, 0.0474, 0.2554], ["Y", 0.3784, 0.8302, 0.8595], ["Y", 0.1747, 0.562, 0.3283], ["O", 0.9597, 0.3104, 0.5733], ["O", 0.0599, 0.8471, 0.6023], ["Y", 0.1689, 0.9434, 0.0469], ["Y", 0.4408, 0.0543, 0.1982], ["O", 0.1768, 0.3856, 0.6939], ["O", 0.6099, 0.3727, 0.2147], ["O", 0.1114, 0.1093, 0.1473], ["O", 0.8616, 0.5214, 0.2659], ["Y", 0.9267, 0.717, 0.234], ["O", 0.1109, 0.9951, 0.3914], ["Y", 0.7351, 0.2123, 0.1672], ["Al", 0.0152, 0.9554, 0.5023], ["O", 0.7878, 0.4898, 0.7707], ["O", 0.6188, 0.2243, 0.0064], ["O", 0.4504, 0.3541, 0.411], ["Y", 0.9903, 0.4523, 0.1173], ["O", 0.971, 0.0643, 0.6065], ["Y", 0.0481, 0.6686, 0.9549], ["O", 0.5369, 0.9728, 0.0515], ["Y", 0.4819, 0.5588, 0.8414], ["O", 0.5163, 0.9322, 0.7673], ["O", 0.2612, 0.5507, 0.4986], ["Y", 0.7707, 0.681, 0.828], ["O", 0.3537, 0.4703, 0.9584], ["O", 0.0721, 0.3955, 0.2952], ["O", 0.6121, 0.8392, 0.491], ["O", 0.4813, 0.4082, 0.7035], ["Y", 0.5887, 0.7925, 0.0969], ["O", 0.9068, 0.2637, 0.8111], ["O", 0.6486, 0.229, 0.7557], ["O", 0.8365, 0.3479, 0.0603], ["Y", 0.6694, 0.9255, 0.6568], ["Y", 0.9974, 0.181, 0.969], ["O", 0.8766, 0.6227, 0.0543], ["Y", 0.4768, 0.3511, 0.0695], ["O", 0.0493, 0.4892, 0.8981], ["Al", 0.2886, 0.1049, 0.8065], ["O", 0.614, 0.4773, 0.9635], ["O", 0.3771, 0.0417, 0.3948], ["Al", 0.3332, 0.1174, 0.5225], ["O", 0.0481, 0.6929, 0.3883], ["O", 0.0042, 0.868, 0.1414], ["Y", 0.5886, 0.0677, 0.8943], ["O", 0.107, 0.6107, 0.1401], ["O", 0.7586, 0.8405, 0.203], ["O", 0.4579, 0.1933, 0.5852], ["O", 0.6172, 0.095, 0.2825], ["O", 0.5751, 0.6249, 0.1931], ["O", 0.8939, 0.9008, 0.4171], ["Y", 0.2636, 0.8742, 0.3569], ["O", 0.8573, 0.0857, 0.0884], ["O", 0.2353, 0.2355, 0.4896], ["O", 0.8479, 0.5335, 0.5329], ["O", 0.3188, 0.8046, 0.5206], ["O", 0.7748, 0.0202, 0.7951], ["Y", 0.2084, 0.2742, 0.2159], ["Y", 0.3098, 0.6318, 0.0926], ["Y", 0.9718, 0.4524, 0.71], ["Y", 0.4834, 0.7254, 0.5736], ["O", 0.1621, 0.1915, 0.8372], ["Y", 0.7406, 0.343, 0.8905], ["Y", 0.8523, 0.9054, 0.0202], ["O", 0.0287, 0.6295, 0.6813], ["Y", 0.3359, 0.3908, 0.5584], ["O", 0.8686, 0.2039, 0.3114], ["Y", 0.5821, 0.2199, 0.4334], ["O", 0.0159, 0.9987, 0.9226], ["O", 0.6058, 0.6528, 0.72], ["Y", 0.7093, 0.9432, 0.3725], ["Y", 0.4722, 0.5216, 0.3189], ["O", 0.7001, 0.0693, 0.5301], ["Y", 0.2032, 0.377, 0.8859], ["O", 0.1169, 0.3213, 0.0532], ["O", 0.3527, 0.6816, 0.7354], ["O", 0.9278, 0.7868, 0.8801], ["O", 0.3226, 0.682, 0.2784], ["O", 0.2878, 0.9892, 0.9025], ["O", 0.8142, 0.7999, 0.6743], ["Y", 0.9212, 0.7079, 0.5411], ["O", 0.4202, 0.1868, 0.8304], ["O", 0.2149, 0.7612, 0.9685], ["O", 0.6995, 0.8024, 0.9521], ["Y", 0.8118, 0.1875, 0.6415], ["Y", 0.1113, 0.2086, 0.6364], ["Al", 0.5027, 0.2553, 0.7196], ["O", 0.4553, 0.7051, 0.9793], ["Y", 0.8937, 0.379, 0.4047], ["O", 0.7189, 0.3227, 0.514], ["O", 0.5419, 0.5731, 0.488], ["Y", 0.6726, 0.4923, 0.6009]]}, "structure_after_r2scan": {"lattice_angstrom": [[11.3, 0.14, 0.023], [0.14, 11.623, -0.19], [0.023, -0.19, 11.218]], "sites_fractional": [["O", 0.2669, 0.0721, 0.6456], ["Y", 0.95, 0.9291, 0.7609], ["Y", 0.2053, 0.6959, 0.6227], ["Y", 0.7166, 0.5172, 0.1322], ["O", 0.3717, 0.2138, 0.1396], ["O", 0.3232, 0.4568, 0.2062], ["O", 0.3184, 0.9063, 0.1702], ["Y", 0.9767, 0.0484, 0.2592], ["Y", 0.3912, 0.833, 0.8748], ["Y", 0.171, 0.5627, 0.3273], ["O", 0.9645, 0.3115, 0.5637], ["O", 0.0586, 0.8434, 0.605], ["Y", 0.1651, 0.9387, 0.046], ["Y", 0.4377, 0.0526, 0.1911], ["O", 0.1754, 0.3749, 0.6933], ["O", 0.6166, 0.3748, 0.22], ["O", 0.1181, 0.1072, 0.1548], ["O", 0.8631, 0.5282, 0.2601], ["Y", 0.9282, 0.7207, 0.2268], ["O", 0.1142, 0.9873, 0.3953], ["Y", 0.737, 0.2155, 0.1667], ["Al", 0.0145, 0.9487, 0.5032], ["O", 0.7881, 0.4818, 0.7733], ["O", 0.6165, 0.2218, 0.0071], ["O", 0.454, 0.3716, 0.4145], ["Y", 0.9921, 0.4556, 0.1054], ["O", 0.9667, 0.0611, 0.608], ["Y", 0.0501, 0.6641, 0.9353], ["O", 0.5287, 0.9637, 0.0382], ["Y", 0.48, 0.5557, 0.8451], ["O", 0.5175, 0.9196, 0.7536], ["O", 0.2518, 0.5477, 0.5029], ["Y", 0.7743, 0.6784, 0.8325], ["O", 0.3491, 0.4703, 0.9601], ["O", 0.0713, 0.4011, 0.2932], ["O", 0.616, 0.8518, 0.494], ["O", 0.481, 0.4047, 0.703], ["Y", 0.583, 0.7899, 0.1072], ["O", 0.9075, 0.2567, 0.8028], ["O", 0.6483, 0.218, 0.7496], ["O", 0.8411, 0.3415, 0.056], ["Y", 0.6781, 0.9427, 0.6551], ["Y", 0.9961, 0.1803, 0.9689], ["O", 0.8737, 0.614, 0.0372], ["Y", 0.4735, 0.3566, 0.0801], ["O", 0.0532, 0.479, 0.8999], ["Al", 0.2879, 0.0993, 0.8008], ["O", 0.608, 0.4667, 0.9673], ["O", 0.381, 0.0338, 0.3876], ["Al", 0.3357, 0.117, 0.5133], ["O", 0.039, 0.6915, 0.3871], ["O", 0.0006, 0.8745, 0.1438], ["Y", 0.5827, 0.0701, 0.8941], ["O", 0.102, 0.6151, 0.1356], ["O", 0.7545, 0.8425, 0.201], ["O", 0.4566, 0.1985, 0.574], ["O", 0.6147, 0.0993, 0.2739], ["O", 0.5762, 0.6263, 0.2001], ["O", 0.8918, 0.9031, 0.416], ["Y", 0.2719, 0.8713, 0.3567], ["O", 0.8609, 0.0863, 0.0944], ["O", 0.2352, 0.2316, 0.4752], ["O", 0.8547, 0.5336, 0.5411], ["O", 0.323, 0.7974, 0.5219], ["O", 0.767, 0.0053, 0.8293], ["Y", 0.2051, 0.2718, 0.2227], ["Y", 0.3038, 0.6321, 0.0918], ["Y", 0.9747, 0.4514, 0.7088], ["Y", 0.4939, 0.7458, 0.5933], ["O", 0.1589, 0.1848, 0.8319], ["Y", 0.7386, 0.3362, 0.8866], ["Y", 0.8401, 0.9107, 0.0199], ["O", 0.0303, 0.6324, 0.7027], ["Y", 0.3286, 0.3874, 0.5579], ["O", 0.8684, 0.2088, 0.3164], ["Y", 0.5833, 0.234, 0.4228], ["O", 0.0193, 0.9998, 0.9238], ["O", 0.6081, 0.6452, 0.7309], ["Y", 0.7076, 0.9504, 0.3699], ["Y", 0.4676, 0.5391, 0.3298], ["O", 0.7018, 0.0801, 0.5238], ["Y", 0.2079, 0.3647, 0.8867], ["O", 0.1185, 0.3141, 0.0533], ["O", 0.3583, 0.6887, 0.7423], ["O", 0.9269, 0.792, 0.8853], ["O", 0.318, 0.6822, 0.2821], ["O", 0.2899, 0.9899, 0.9008], ["O", 0.8106, 0.8036, 0.6759], ["Y", 0.922, 0.7061, 0.5473], ["O", 0.4154, 0.1867, 0.8236], ["O", 0.2124, 0.7603, 0.9632], ["O", 0.6943, 0.7885, 0.9609], ["Y", 0.8155, 0.2004, 0.6235], ["Y", 0.1093, 0.202, 0.6313], ["Al", 0.5017, 0.2538, 0.7147], ["O", 0.4545, 0.6979, 0.9883], ["Y", 0.8954, 0.3871, 0.3981], ["O", 0.7194, 0.3312, 0.5101], ["O", 0.5489, 0.5939, 0.4937], ["Y", 0.6706, 0.4981, 0.6024]]}, "run_times": ["r²SCAN and HSE06 on the channel's crystal in our DFT code (8 atoms): 44 s on 16 vCPUs (Intel Xeon).", "melt, quench and vibrations of the glass with PET-MAD, 6 runs (100 atoms): 1,407 to 1,757 s each on 4 vCPUs (AMD EPYC).", "r²SCAN relaxation of the glass in our DFT code, 6 runs (100 atoms): 154 to 314 s each on 16 vCPUs (AMD EPYC).", "levels of the glass in our DFT code, once with HSE06 and twice with dielectric-dependent PBE0, 6 runs (100 atoms): 286 to 358 s each on 16 vCPUs (AMD EPYC, Intel Xeon).", "melt and quench of the insulator on the channel with PET-MAD, 10 runs (229 atoms): 893 to 1,689 s each on 16 vCPUs (AMD EPYC).", "r²SCAN relaxation of the stack in our DFT code, 10 runs (229 atoms): 256 to 777 s each on 16 vCPUs (AMD EPYC, Intel Xeon)."]}